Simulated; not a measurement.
{"formula": "Al2BiSb", "space_group": "I-42d", "property": "surface energy and band edges", "of": {"face": "(1 0 1)", "terminations": ["Bi, with Al at 0.75 Å beneath it as cut", "Al, with Bi at 0.70 Å beneath it as cut"]}, "method": {"name": "r²SCAN+rVV10 on a slab, with HSE06 for the band edges that are marked so", "program": "dft", "known_error": "We haven't tested such a face's values against measurement."}, "notes": ["The surface stress is rough: in our test on one face of a metal, it went from 0.8 to 1.9 N/m with the mesh and the thickness.", "The cut breaks 6.9 Al–Bi (2.74 Å) and 2.3 Al–Sb (2.67 Å) bonds per nm², for the two new faces together.", "The slab's two sides differ, so its energy and stress are their means, and any pair of numbers is in the order of the terminations.", "The slab is bare and stoichiometric. A learned potential (PET-OMat) chose its cut and starting positions, from which r²SCAN+rVV10 relaxed it, with its middle held. A reconstruction may have been missed.", "The remaining notes are on the crystal's structure and ground state.", "The ground state's two gaps alone don't show whether spin–orbit coupling has inverted the bands.", "Without spin–orbit coupling, the gap in r²SCAN+rVV10 of a compound of Pb, Bi or Po can be far wider than the real one, as it is in PbTe and Bi₂Te₃.", "With spin–orbit coupling a gap in r²SCAN+rVV10 is usually too narrow, unless the bands are inverted, so it needn't be nearer the real one than the gap without."], "caution": "Some of these results are doubtful; see the notes after them.", "structure": {"cell": {"a": 6.247, "c": 12.489}, "sites": [["Al", "8d", 0.2591, 0.25, 0.125], ["Bi", "4a", 0, 0, 0], ["Sb", "4b", 0, 0, 0.5]], "relaxed_in": "r²SCAN+rVV10", "starting_structure": "a calculated one from the Alexandria database", "slab": {"atoms": 32, "thickness_A": 22.3, "surface_cell": {"a": 6.25, "b": 7.65, "gamma": 114.1}}}, "values": {"mean_surface_energy_J_per_m2": 0.93, "ionisation_energy_eV": null, "electron_affinity_eV": null, "mean_tensile_surface_stress_averaged_over_directions_N_per_m": 1.8, "outer_atoms_move_out_from_slab_middle_A": [{"Bi": -0.06}, {"Al": -0.97}]}, "ground_state": {"method": "r²SCAN+rVV10", "program": "dft", "energy_above_hull_meV_per_atom": 14, "magnetic_order": "none"}, "notes_on_the_results": {"notes": ["Once relaxed, the slab seems to have an electric field inside, which tilts its levels from one face to the other. So its levels are unreliable, and aren't given as values.", "Relaxing forms new Al–Al bonds of 2.86 Å.", "It moves Al atoms by up to 1.5 Å, so the values are of a face that has rearranged, and may no longer end as it was cut.", "The slab has no gap, because its faces have states of their own or charge passes between them. Moments or a larger reconstruction could open a gap and lower the energy.", "The values leave out spin–orbit coupling, which takes the crystal's gap from 1.10 to 0.71 eV, and can move both band edges. If it inverts the bands, the real face may have states that cross the gap.", "Another cut of this face gives 0.83 J/m², as the mean of its two sides.", "Another cut of this face gives 0.98 J/m²."]}, "run_times": {"this_property": ["The learned potential PET-OMat, first guess at the structure, which DFT may not use (8 atoms): 7 s on 4 vCPUs (AMD EPYC).", "The learned potential PET-OMat, screening and relaxations of candidate slabs, 3 runs (at most 128 atoms): from 83 s (1 face) to 4.1 min (13 faces) on 16 vCPUs (AMD EPYC), summing to 7.1 min.", "r²SCAN+rVV10 relaxation in a fixed cell, 11 runs (cell with vacuum): from 13 s (16 atoms, 9 k-points, 8 steps) to 1.7 min (64 atoms, 8 k-points, 8 steps) on 16 vCPUs (AMD EPYC), summing to 9.4 min.", "r²SCAN+rVV10 single point, 20 runs: from 11 s (24 atoms, 9 k-points, cell with vacuum) to 2.0 min (64 atoms, 36 k-points, cell with vacuum) on 16 vCPUs (AMD EPYC), summing to 16 min.", "r²SCAN+rVV10 single point, 6 runs: from 13 s (8 atoms, 128 k-points) to 36 s (16 atoms, 105 k-points) on 4 vCPUs (AMD EPYC), summing to 1.9 min.", "r²SCAN+rVV10 single point with band energies, 4 runs (cell with vacuum): from 34 s (24 atoms, 25 k-points, bands at 16 k-points) to 2.6 min (64 atoms, 15 k-points, bands at 17 k-points) on 16 vCPUs (AMD EPYC), summing to 6.0 min.", "r²SCAN+rVV10 single point with band energies, 2 runs (8 atoms, bands at 1 k-point): 6 s (32 k-points) and 7 s (75 k-points) on 4 vCPUs (AMD EPYC).", "HSE06 single point with band energies (8 atoms, 75 k-points, bands at 3 k-points): 32 s on 16 vCPUs (AMD EPYC).", "HSE06 single point, 5 runs (cell with vacuum): from 26 s (16 atoms, 9 k-points) to 3.1 min (48 atoms, 6 k-points) on 16 vCPUs (AMD EPYC), summing to 8.9 min.", "Together these used 13 vCPU-hours.", "These runs were for 5 cuts of its faces together."]}}